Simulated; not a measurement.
{"formula": "Eu2W3O12", "space_group": "C2/c", "property": "relaxed structure and ground state", "method": {"name": "PBE+U (U = 6.2 eV on W)", "program": "dft", "in_general": "The crystal is relaxed with density functional theory in a plane-wave PAW code, using PBE+U, with spin. That is PBE, a GGA functional, with Dudarev's U of 2.4 eV on V, 2.8 eV on Cr, 3.9 eV on Mn, 3.5 eV on Fe, 3.32 eV on Co, 6.2 eV on Ni, 4.38 eV on Mo and 6.2 eV on W. DFT starts from a learned potential's guess (PET-MAD or PET-OMat) where that lies near the starting structure, and from the starting structure too where the guess goes far. A few collinear magnetic orders are tried wherever a moment survives, and the relaxation keeps the starting symmetry unless such an order, or an order of the orbitals, lowers it. All this is at 0 K, for perfectly ordered crystals, without zero-point energy, spin–orbit coupling or long-range dispersion forces. Each U acts on the metal's d orbitals, made orthogonal to its neighbours' orbitals. The values are those that Wang et al. use (2021, Sci. Rep. 11, 15496), but we refitted V's, Cr's and Fe's to measured enthalpies, since theirs act on other orbitals and are too strong on these. With a U the d electrons can settle in several states. So where a magnetic ion's electrons have a choice of orbitals, or a magnet has little or no gap, the DFT code searches for the lowest state within the cell. Where its orbitals have less symmetry than the crystal, the atoms are free to follow.", "caveats": ["The reference energies of O₂, F₂, Cl₂ and each metal with a U, and most values of U, were fitted to measured formation enthalpies, which may have included this crystal's."]}, "caution": "Some of these results are doubtful; see the notes after them.", "structure": {"cell": {"a": 7.835, "b": 11.643, "c": 11.617, "beta": 109.73}, "sites": [["Eu", "8f", 0.1633, 0.1227, 0.093], ["W", "4e", 0, 0.8683, 0.25], ["W", "8f", 0.1438, 0.3943, 0.5492], ["O", "8f", 0.0546, 0.2837, 0.4422], ["O", "8f", 0.0631, 0.4627, 0.9268], ["O", "8f", 0.1261, 0.2103, 0.8884], ["O", "8f", 0.1379, 0.0488, 0.4588], ["O", "8f", 0.1635, 0.0431, 0.7185], ["O", "8f", 0.2219, 0.3261, 0.6968]], "relaxed_in": "PBE+U (U = 6.2 eV on W)", "starting_structure": "a measured one from the Crystallography Open Database", "before_relaxation": {"space_group": "C2/c", "cell": {"a": 7.676, "b": 11.463, "c": 11.396, "beta": 109.63}, "sites": [["Eu", "8f", 0.1662, 0.1232, 0.0934], ["W", "4e", 0, 0.8682, 0.25], ["W", "8f", 0.1452, 0.3935, 0.5507], ["O", "8f", 0.052, 0.286, 0.442], ["O", "8f", 0.053, 0.459, 0.923], ["O", "8f", 0.132, 0.208, 0.888], ["O", "8f", 0.141, 0.05, 0.462], ["O", "8f", 0.161, 0.045, 0.721], ["O", "8f", 0.222, 0.32, 0.695]]}}, "values": {"volume_Å3_per_atom": 14.67, "density_g_per_cm3": 6.97, "formation_energy_eV_per_atom": -2.563, "band_gap_eV": 0.0, "magnetic_order": "ferromagnetic", "net_spin_moment_μB_per_formula_unit": 12.0, "largest_atomic_spin_moment_μB": 6.01}, "measured": ["Measured at an unlisted temperature: a = 7.676 Å, b = 11.463 Å, c = 11.396 Å and β = 109.63° (Templeton and Zalkin, Acta Crystallographica 16, 762, 1963; COD 2310499). The relaxed volume is 5.6% larger. In the measured cell, the relaxed fractional coordinates put every atom within 0.09 Å of its measured place."], "notes_on_the_results": {"notes": ["Relaxed Eu₂W₃O₁₂: space group C2/c, 34 atoms in the primitive cell, 14.67 Å³ per atom, 6.97 g/cm³", "Neighbours: Eu has 8 O at 2.38 to 2.51 Å. W1 has 4 O (2 at 1.78 and 2 at 1.82 Å) [WO₄ tetrahedron, angles 105 to 120°]. W2 has 5 O (4 at 1.76 to 1.91 and 1 at 2.14 Å) [distorted WO₅ square pyramid]. O1, O5 and O6 have 1 W at 1.76 to 1.80 Å and 1 Eu at 2.38 to 2.48 Å. O2 has 2 W at 1.91 and 2.14 Å (108° apart) and 1 Eu at 2.44 Å. O3 and O4 have 1 W at 1.82 to 1.87 Å and 2 Eu at 2.39 to 2.51 Å. The shortest W–W distance is 3.27 Å, Eu–W 3.71 Å and Eu–Eu 3.96 Å.", "Formation energy: −2.563 eV per atom, from bcc Eu (space group Im-3m, taken as ferromagnetic), W's fitted energy and O₂'s fitted energy.", "PBE binds trivalent Eu too weakly, by about 0.5 eV for each Eu atom beyond its usual error, in our test against measurement.", "A moment of about 6 μB marks Eu as trivalent, or nearly so. The real trivalent ion has no moment in its ground state, since its orbital moment, which is left out here, cancels its spin. PBE+U also puts its one empty majority-spin 4f level at or just above the Fermi level, which closes any real gap or makes it far too narrow.", "Magnetism: ferromagnetic, with a net moment of 12.00 μB per formula unit (μ₀M = 0.561 T). The moments within atomic spheres, whose radii are about 0.4 of each atom's shortest bond and so grow with it, are Eu 6.01, O4 −0.06, O6 −0.04 μB.", "This is the lowest state found from 14 collinear starts. On the structure relaxed from parallel spins, rougher runs with fewer k-points give the states these energies in meV per Eu, by the share of Eu–Eu pairs that are opposed: parallel, 0; none at 3.96 Å, all at 4.16 Å and none at 5.11 Å, +4.2; none at 3.96 Å, none at 4.16 Å and all at 5.11 Å, +6.2; none at 3.96 Å, all at 4.16 Å and all at 5.11 Å, +6.4; all at 3.96 Å, none at 4.16 Å and none at 5.11 Å, +7.5. With the full k-points, and relaxed only where that promised a gain, the best other state lies 4.1 meV per Eu higher. The list leaves out further states, from +8.1 up.", "Occupations of the d shells' natural orbitals, out of 1 for each spin, with U = 6.2 eV on W: W1, 0.38 × 2, 0.37, 0.36, 0.35 in both spins; W2, 0.39, 0.38, 0.36 × 2, 0.32 in both spins.", "Band gap (PBE+U): none, or under 0.05 eV. Its Fermi level lies about 0.1 eV below a gap of about 3.3 eV, with 4 holes between them for every 34 atoms. The density of states at the Fermi level, averaged over about 0.1 eV, is 0.91 per eV per atom. Its spin polarisation is 100%, in favour of the majority spin. It is a half-metal: the minority spin has a gap of 3.86 eV, with the Fermi level 0.39 eV above the gap's lower edge. But PBE puts europium's filled 4f states too high, which often closes a gap, and makes what is said of the two spins unreliable. The electrons here nearly fill whole bands, so the real crystal may well be a semiconductor."], "on_the_method": {"caveats": ["A moment of about 6 μB marks Eu as trivalent, or nearly so. The real trivalent ion has no moment in its ground state, since its orbital moment, which is left out here, cancels its spin. PBE+U also puts its one empty majority-spin 4f level at or just above the Fermi level, which closes any real gap or makes it far too narrow.", "The density of states at the Fermi level, averaged over about 0.1 eV, is 0.91 per eV per atom. Its spin polarisation is 100%, in favour of the majority spin. It is a half-metal: the minority spin has a gap of 3.86 eV, with the Fermi level 0.39 eV above the gap's lower edge. But PBE puts europium's filled 4f states too high, which often closes a gap, and makes what is said of the two spins unreliable.", "PBE binds trivalent Eu too weakly, by about 0.5 eV for each Eu atom beyond its usual error, in our test against measurement."]}}, "run_times": {"this_calculation": ["The learned potential PET-OMat, first guess at the structure, which DFT may not use (34 atoms): 14 s on 4 vCPUs (Intel Xeon).", "PBE+U single point (34 atoms, 18 k-points, spin-polarised): 2.3 min on 4 vCPUs (Intel Xeon).", "PBE+U single point, 16 runs (spin-polarised): from 20 s (34 atoms, 45 k-points, light settings) to 1.9 min (68 atoms, 24 k-points, light settings) on 16 vCPUs, summing to 17 min.", "PBE+U single point (68 atoms, 90 k-points, spin-polarised): 1.7 min on 32 vCPUs (AMD EPYC).", "PBE+U relaxation (34 atoms, 96 k-points, spin-polarised, 8 steps): 12 min on 16 vCPUs (Intel Xeon).", "PBE+U single point with band energies, 2 runs (34 atoms, 180 k-points, spin-polarised): 1.9 min (bands at 23 k-points) and 8.4 min (bands at 145 k-points) on 16 vCPUs (AMD EPYC).", "Together these used 12 vCPU-hours."]}}